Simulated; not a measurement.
{"formula": "NiMn(PO4)2", "space_group": "R3", "property": "band gap", "method": {"name": "HSE06, without phonons or spin–orbit coupling", "program": "dft", "known_error": "In our tests on 44 magnetic insulators of 3d metals, HSE06 missed the measured gap, mostly an edge of absorption, by 0.7 eV on average, and was usually too wide."}, "notes": ["The least direct gap is taken within one spin.", "HSE06's band edges were sought on its k-mesh, at points where the ground state's bands lie at or near their edges, and where its own levels pointed to a narrower gap. So a place that symmetry doesn't fix is usually taken from those bands, and is only rough.", "Coordinates of k are in the reciprocal axes of the conventional cell.", "The remaining notes are on the crystal's structure and ground state.", "r²SCAN+U can choose the wrong magnetic order, or give one to a crystal that really has none."], "caution": "The crystal's structure or ground state is in some doubt; see the notes after the results.", "values": {"band_gap_eV": 2.13, "gap_type": "between opposite spins", "valence_top_at": "near k = (0.73, −0.4, 0.13)", "conduction_bottom_at": "zone-boundary point k = (0, 0.5, 1)", "least_direct_gap_eV": 2.23, "least_direct_gap_at": "zone-boundary point k = (0, 0.5, 1)", "sizes_of_the_largest_moments_within_atomic_spheres_μB": {"Mn": 2.58, "Ni": 1.77}}, "structure": {"cell": {"a": 8.396, "c": 20.152}, "sites": [["Ni", "3a", 0, 0, 0], ["Ni", "3a", 0, 0, 0.1373], ["Ni", "3a", 0, 0, 0.5003], ["Mn", "3a", 0, 0, 0.3574], ["Mn", "3a", 0, 0, 0.6407], ["Mn", "3a", 0, 0, 0.858], ["P", "9b", -0.0032, 0.7103, 0.7477], ["P", "9b", 0.0422, 0.374, 0.9142], ["O", "9b", 0.0122, 0.2102, 0.1842], ["O", "9b", 0.027, 0.1812, 0.9226], ["O", "9b", 0.0186, 0.8401, 0.4228], ["O", "9b", 0.1467, 0.4728, 0.9774], ["O", "9b", 0.1427, 0.6701, 0.479], ["O", "9b", 0.1687, 0.7035, 0.3543], ["O", "9b", 0.1692, 0.6999, 0.7355], ["O", "9b", 0.161, 0.4958, 0.2451]], "relaxed_in": "r²SCAN+U (U = 2.4 eV on Ni and 1.7 eV on Mn)", "starting_structure": "a calculated one from the Materials Project"}, "ground_state": {"method": "r²SCAN+U", "program": "dft", "energy_above_hull_meV_per_atom": 44, "band_gap_eV": 1.25, "magnetic_order": "ferrimagnetic", "kind_of_order_is_decided_in_this_method": false}, "notes_on_the_results": {"notes": ["The valence top is in the minority spin, and the conduction bottom in the other.", "At their nearest, the two edges' k-points lie 0.21 Å⁻¹ apart.", "The remaining notes are on the crystal's structure and ground state.", "The magnetic order is undecided, since the lowest states are too close to rank with confidence.", "The gap depends on the order: in r²SCAN+U and on the same k-points, another state, with opposed spins and no net moment, has a gap that is 0.13 eV narrower."]}, "run_times": {"this_property": ["HSE06 single point with band energies (36 atoms, 16 k-points, bands at 4 k-points, spin-polarised): 2.3 min on 16 vCPUs (AMD EPYC)."]}}